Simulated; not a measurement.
{"material": "amorphous As₁₈Sb₁₁Sn₈Se₆₃", "nominal_atomic_percent": {"As": 18.0, "Sb": 11.0, "Se": 63.0, "Sn": 8.0}, "how_its_cells_were_made": "A learned potential (a NEP) cooled 6 melts of about 100 atoms (starting temperature 1200 K) at 0.7 K/ps, under 0.3 GPa, and another, PET-MAD, annealed them. VASP, in r²SCAN+rVV10 without spin, then relaxed each glass's atoms and volume at 0 K. The melts were cooled under a load, which was chosen to bring six trial glasses near their measured densities. So fast a quench leaves more disorder than a real glass has, and the composition may really crystallise or unmix.", "cell": "Number 6 of 6. One cell's values scatter about the glass's.", "atoms_in_the_cell": {"As": 19, "Sb": 11, "Se": 65, "Sn": 8}, "structure": {"method": "A learned potential's quench, last relaxed in r²SCAN+rVV10 by our DFT code.", "cubic_cell_side_angstrom": 14.549, "positions_angstrom": {"As": [[12.04, 4.84, 0.01], [10.32, 11.19, 12.52], [13.51, 14.24, 0.01], [12.17, 9.68, 7.51], [6.82, 9.3, 8.3], [2.21, 6.85, 5.66], [10.89, 1.56, 1.75], [4.11, 9.71, 3.62], [13.31, 4.5, 9.41], [0.61, 1.57, 8.67], [13.53, 10.28, 10.77], [1.42, 13.31, 10.96], [13.57, 7.73, 1.15], [5.09, 8.05, 0.83], [2.02, 9.64, 12.91], [10.22, 3.22, 10.03], [9.95, 5.47, 6.76], [6.59, 4.16, 10.38], [5.49, 9.06, 11.57]], "Sb": [[8.47, 8.52, 5.04], [10.26, 11.96, 3.74], [2.42, 6.35, 2.08], [2.38, 13.01, 0.02], [3.24, 4.45, 8.73], [8.49, 3.97, 0.22], [5.0, 0.41, 12.63], [3.43, 11.12, 9.12], [5.07, 2.94, 1.0], [3.15, 12.67, 5.63], [6.27, 0.65, 3.88]], "Se": [[14.09, 0.19, 10.3], [3.8, 2.29, 7.34], [0.63, 2.79, 4.73], [11.03, 5.43, 9.03], [7.95, 11.6, 12.54], [12.92, 11.87, 5.22], [5.94, 8.21, 3.14], [13.14, 2.69, 7.88], [5.27, 11.63, 4.46], [1.51, 3.19, 10.26], [2.19, 10.59, 6.91], [8.5, 6.01, 4.19], [0.83, 6.58, 14.54], [13.85, 8.31, 6.47], [8.99, 2.82, 2.53], [14.36, 12.39, 13.34], [6.67, 1.81, 9.85], [6.23, 3.17, 4.57], [12.71, 4.41, 2.25], [11.22, 12.22, 9.32], [11.19, 2.61, 14.09], [2.73, 3.75, 1.85], [0.67, 5.9, 3.99], [8.76, 4.52, 11.44], [1.05, 9.09, 10.7], [3.68, 7.86, 12.64], [6.4, 14.46, 6.46], [3.71, 0.65, 3.68], [12.27, 3.42, 11.33], [2.21, 0.34, 12.67], [9.25, 2.31, 6.8], [3.93, 10.15, 1.23], [8.16, 12.89, 10.58], [7.17, 7.58, 12.42], [1.84, 11.95, 3.49], [7.75, 1.01, 13.64], [4.84, 14.08, 0.47], [3.12, 13.73, 9.21], [6.36, 5.18, 1.21], [6.15, 8.23, 6.25], [12.61, 12.84, 1.8], [6.77, 5.01, 8.12], [4.66, 2.99, 13.01], [10.8, 14.34, 8.46], [0.77, 0.62, 1.43], [10.99, 13.53, 13.02], [8.36, 12.25, 1.72], [1.27, 5.62, 7.52], [9.85, 7.89, 7.21], [13.5, 11.61, 8.59], [11.27, 8.59, 3.17], [12.58, 8.75, 13.69], [8.85, 11.63, 5.93], [5.16, 7.98, 9.44], [12.01, 5.11, 5.62], [7.22, 8.76, 14.44], [0.42, 9.41, 2.22], [10.45, 14.49, 4.26], [4.09, 5.51, 5.1], [12.19, 8.58, 9.69], [10.72, 10.03, 0.05], [3.5, 11.48, 12.58], [0.23, 0.6, 5.51], [5.85, 11.5, 8.31], [10.03, 6.13, 0.6]], "Sn": [[9.26, 0.65, 11.39], [3.29, 3.01, 4.77], [14.45, 13.63, 3.43], [13.44, 9.56, 4.27], [6.69, 2.55, 7.2], [9.11, 14.22, 6.44], [10.98, 5.97, 3.41], [9.44, 14.18, 0.53]]}}, "density": {"method": "The volume that VASP's r²SCAN+rVV10 gave after the learned potential's quench.", "known_error": "It was about 4% under the measured density in 32 chalcogenide glasses and films.", "g_per_cm3": 4.77}, "thermal_conductivity": {"method": "Calculated by the harmonic theory of Allen and Feldman, in r²SCAN+rVV10 without spin, by our plane-wave PAW DFT code. That relaxed the cell's atoms again at its volume, to 0.003 eV/Å, and found its force constants by perturbation theory, at 300 eV and Γ. They were interpolated to 4×4×4 wavevectors, with the long-ranged forces of the Born charges. A mode's diffusivity sums its couplings to the others by the heat flux, and we gave that sum's delta function a Gaussian's standard deviation of 0.36 meV, which is four spacings of the lower half of the modes. The modes have Bose–Einstein statistics, and the structure is frozen at every temperature. Anharmonicity, the long free paths of sound waves, any electrons' heat and a film's interfaces are left out.", "known_error": "It usually reads low, and it failed its check on changes. For about 35 chalcogenide glasses and films at room temperature, it gave a median of about 0.75 of the measured value, and 0.6 to 1.15 for eight in ten. Most bulk selenides read about 0.7, as did Ge₂Sb₂Te₅, the best-measured film, while one laboratory's films and two Te-rich glasses mostly read high. It followed the changes among bulk Ge–Ga–Se glasses, but among like tellurides it did worse than assuming none. Other temperatures are unchecked, and many such glasses soften or crystallise below 600 K.", "at_300_k_w_per_m_k": 0.162, "along_x_y_and_z_at_300_k_w_per_m_k": [0.154, 0.146, 0.187], "by_temperature_w_per_m_k": {"100 K": 0.145, "150 K": 0.155, "200 K": 0.159, "250 K": 0.161, "300 K": 0.162, "400 K": 0.163, "500 K": 0.164, "600 K": 0.164}}, "run_times": ["r²SCAN+rVV10 relaxation, perturbation theory with a field and Allen–Feldman sums in our DFT code (103 atoms): 1,120 s on 16 vCPUs (AMD EPYC)."]}